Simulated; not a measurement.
{"formula": "Y3ZnSi3", "space_group": "Imm2", "property": "orbital make-up of the electronic states", "method": {"name": "r²SCAN, with Löwdin's projections of the states", "program": "our DFT code", "known_error": "In our tests on 61 crystals, our DFT code and VASP agreed within 0.05 eV on a centre and 1 point on a share nine times in ten, but another choice of orbitals often changes a share by 10 to 60% of itself, and typically moves a centre by 0.1 eV, or by 0.3 for an early metal's d and 0.7 for a metal's p."}, "notes": ["Our DFT code projects the states on free atoms' orbitals, made orthogonal by Löwdin's method, and our own script averages over energy, so counts and shares are approximate.", "A shell's centre is the mean energy of the middle 80% of its filled states, over all its element's atoms, and its marks are the means around their 10% and 90% points. Its count includes its share of the bonds, so a formally empty shell has one too.", "In our tests against measurement (in arXiv:1505.05245 and arXiv:2007.11150), r²SCAN put the d states of Zn and Cd 1.6 to 3.2 eV too high.", "Energies are from the Fermi level, and states are counted down to −17 eV. A shell may have gaps between its marks, so its centre is a mean and needn't be a level. Weight in a distant band can pull a mark far out, and the centre too.", "Densities of states are of both spins, and are converged to about 5%, except beside narrow peaks and in dips. Those at the Fermi level are averaged over about 0.1 eV, so beside a steep edge they take in its tail.", "The rest of the states lies in shells that aren't named, such as most elements' outer s, or in no orbital, as between the atoms. Most metals' empty p shells aren't projected on, so their neighbours' counts and shares take in part of that weight.", "The d shell of Y is wide enough to take in part of the neighbours' states, so its weight in the filled states and at the Fermi level can be too high."], "caution": "The crystal's structure or ground state is in some doubt; see the notes after the results.", "structure": {"cell": {"a": 3.917, "b": 4.211, "c": 17.777}, "sites": [["Y", "2a", 0, 0, 0], ["Y", "2a", 0, 0, 0.3709], ["Y", "2b", 0, 0.5, 0.6811], ["Zn", "2b", 0, 0.5, 0.2516], ["Si", "2a", 0, 0, 0.5396], ["Si", "2a", 0, 0, 0.8283], ["Si", "2b", 0, 0.5, 0.12]], "relaxed_in": "r²SCAN", "starting_structure": "a calculated one from the Alexandria database"}, "values": {"filled_shells": {"Y 4d": {"electrons_per_atom": 2.2, "centre_eV": -2.05, "lower_mark_eV": -6.8, "upper_mark_eV": -0.2}, "Zn 3d": {"electrons_per_atom": 9.9, "centre_eV": -7.72, "lower_mark_eV": -8.2, "upper_mark_eV": -7.3}, "Si 3p": {"electrons_per_atom": 3.2, "centre_eV": -3.01, "lower_mark_eV": -6.5, "upper_mark_eV": -1.2}}, "states_at_the_fermi_level_per_eV_per_atom": 0.43, "mean_states_per_eV_per_atom_in_ranges_from_the_fermi_level": {"−1.5 to 0 eV": 0.48, "−0.3 to 0 eV": 0.6, "0 to 0.3 eV": 0.4, "0 to 1.5 eV": 0.37}, "shares_at_the_fermi_level_percent": {"Y 4d": 74, "Si 3p": 13, "Zn 3d": 1, "the rest": 12}, "states_at_the_fermi_level_per_eV_per_atom_of_its_element": {"Y 4d": 0.73, "Zn 3d": 0.015, "Si 3p": 0.13}}, "ground_state": {"method": "r²SCAN", "program": "our DFT code", "energy_above_hull_meV_per_atom": 42, "magnetic_order": "ferromagnetic", "kind_of_order_is_decided_in_this_method": false}, "notes_on_the_results": {"notes": ["Within 1.5 eV of the Fermi level the density of states, per eV and atom and averaged over about 0.1 eV, is highest (0.66) at −0.25 eV. It stays above half of that from −0.88 to +0.93 eV. Within 1.5 eV of the Fermi level it is lowest (0.21) at +1.15 eV.", "The remaining notes are on the crystal's structure and ground state.", "The magnetic order is undecided, since a rougher run with opposed spins, which are slight within the atomic spheres, ended near or below parallel spins and wasn't followed up. DFT often gives a metal weak moments that the real one lacks, so this one's may not be real."]}, "run_times": {"this_property": ["Our DFT code, r²SCAN single point with density of states (7 atoms, 9×9×9 k-mesh, 17×17×17 k-mesh for the density of states, spin-polarised): 99 s on 16 vCPUs (AMD EPYC)."]}}